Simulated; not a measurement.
{"formula": "RbYbSiS4", "space_group": "P2_12_12_1", "property": "orbital make-up of the electronic states", "method": {"name": "r²SCAN+rVV10, with Löwdin's projections of the states", "program": "our DFT code", "known_error": "In our tests on 61 crystals, our DFT code and VASP agreed within 0.05 eV on a centre and 1 point on a share nine times in ten, but another choice of orbitals often changes a share by 10 to 60% of itself, and typically moves a centre by 0.1 eV, or by 0.3 for an early metal's d and 0.7 for a metal's p."}, "notes": ["Our DFT code projects the states on free atoms' orbitals, made orthogonal by Löwdin's method, and our own script averages over energy, so counts and shares are approximate.", "A shell's centre is the mean energy of the middle 80% of its filled states, over all its element's atoms, and its marks are the means around their 10% and 90% points. Its count includes its share of the bonds, so a formally empty shell has one too.", "Energies are from the valence-band top, and states are counted down to −12 eV, or −17 for Rb 4p, Yb 5d, Si 3p and S 3p. A shell may have gaps between its marks, so its centre is a mean and needn't be a level. Weight in a distant band can pull a mark far out, and the centre too.", "The shares of the highest filled and the lowest empty state are means over any states that are degenerate with them. Those within 0.3 eV can differ, since a flatter band nearby can outweigh that state.", "The rest of the states lies in shells that aren't named, such as most elements' outer s, or in no orbital, as between the atoms. Most metals' empty p shells aren't projected on, so their neighbours' counts and shares take in part of that weight.", "The d shell of Yb is wide enough to take in part of the neighbours' states, so its weight in the filled states can be too high.", "These states are calculated without spin–orbit coupling, which would split Rb 4p and Yb 4f.", "The remaining notes are on the crystal's structure and ground state.", "r²SCAN binds trivalent Yb too weakly, by about 0.6 eV for each Yb atom beyond its usual error, and divalent YbCl₂ by 0.4, in our tests against measurement. It also puts Yb's filled 4f levels too high, which narrows the gap of a compound of divalent Yb or closes it.", "Beside the open 4f shell of trivalent Ce, Eu or Yb, the gap in r²SCAN+rVV10 usually opens at the 4f levels, and was 4 to 8 times too narrow in our tests on five oxides.", "r²SCAN+rVV10 can choose the wrong magnetic order, or give one to a crystal that really has none."], "caution": "The crystal's structure or ground state is in some doubt; see the notes after the results.", "values": {"filled_shells": {"Rb 4p": {"electrons_per_atom": 6.0, "centre_eV": -9.94, "lower_mark_eV": -10.0, "upper_mark_eV": -9.9}, "Yb 5d": {"electrons_per_atom": 1.9, "centre_eV": null, "lower_mark_eV": null, "upper_mark_eV": -0.7}, "Yb 4f": {"electrons_per_atom": 13.3, "centre_eV": -1.49, "lower_mark_eV": -2.2, "upper_mark_eV": -0.7}, "Si 3p": {"electrons_per_atom": 2.2, "centre_eV": null, "lower_mark_eV": null, "upper_mark_eV": -2.7}, "S 3p": {"electrons_per_atom": 4.7, "centre_eV": -1.87, "lower_mark_eV": -4.4, "upper_mark_eV": -0.4}}, "shares_within_0.3_eV_of_the_valence_band_top_percent": {"S 3p": 84, "Yb 4f": 11, "Yb 5d": 2, "the rest": 2}, "shares_within_0.3_eV_of_the_conduction_band_bottom_percent": {"Yb 4f": 70, "S 3p": 28, "Yb 5d": 1, "the rest": 1}, "shares_of_the_highest_filled_state_percent": {"S 3p": 88, "Yb 4f": 6, "Yb 5d": 2, "the rest": 3}, "shares_of_the_lowest_empty_state_percent": {"Yb 4f": 81, "S 3p": 16, "Yb 5d": 1, "the rest": 1}}, "structure": {"cell": {"a": 6.322, "b": 6.598, "c": 16.765}, "sites": [["Rb", "4a", 0.0201, 0.0072, 0.0316], ["Yb", "4a", 0.2124, 0.032, 0.7754], ["Si", "4a", 0.2127, 0.5161, 0.1643], ["S", "4a", 0.05, 0.0149, 0.4123], ["S", "4a", 0.0614, 0.2521, 0.6433], ["S", "4a", 0.102, 0.5727, 0.2816], ["S", "4a", 0.1049, 0.7529, 0.653]], "relaxed_in": "r²SCAN+rVV10", "starting_structure": "a guess, made by putting other elements into another crystal's structure, and relaxing or resizing it with learned potentials"}, "ground_state": {"method": "r²SCAN+rVV10", "program": "our DFT code", "energy_above_hull_meV_per_atom": 0, "magnetic_order": "antiferromagnetic"}, "notes_on_the_results": {"notes": ["Part of Yb 5d lies far down, among the s bands, which pull its lower mark down to −12.5 eV, and can pull its centre too, which comes out at −4.78 eV, so neither is given as a value.", "Part of Si 3p lies far down, among the s bands, which pull its lower mark down to −12.1 eV, and can pull its centre too, which comes out at −6.46 eV, so neither is given as a value.", "The highest energy at which Rb 4p holds most of the states is −9.82 eV, and the next band begins 3.35 eV above that.", "The remaining notes are on the crystal's structure and ground state.", "Learned potentials relaxed some other structures of this formula and put them higher, and DFT didn't calculate them, so one may still be lower.", "The ground state's band edges weren't searched for again with spin–orbit coupling, so its gap with that may be too wide."]}, "run_times": {"this_property": ["Our DFT code, r²SCAN+rVV10 single point with density of states (56 atoms, 45 k-points, 180-point k-mesh for the density of states, spin-polarised): 35 min on 16 vCPUs (Intel Xeon)."]}}